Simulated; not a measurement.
{"material": "amorphous Si₃N₄", "defect": "Ru in place of Si", "method": "These results are calculated by density functional theory, in the hybrid HSE06 unless a key names another functional. The film is modelled by 6 periodic cells, with no surface, which were chosen from 32 for a low energy, a wide gap and few dangling bonds. First learned NEP potentials quenched them from the melt at about 20 K/ps and a chosen density, with springs against gas molecules, and the learned PET-MAD-S 1.6 annealed those. r²SCAN then aged each by keeping whichever of over 100 local disturbances lowered it, and r²SCAN+rVV10 relaxed it to zero stress. Plain r²SCAN then relaxed its atoms once more. Each site is a random Si atom of a cell. The film only relaxes about the defect, and isn't melted or annealed with it, so an impurity that was there during growth may be bonded otherwise. Our plane-wave PAW DFT code relaxed each charge at fixed volume and spin, first in r²SCAN (500 eV) from distorted starts and from the neighbouring charges' structures, and then in HSE06 (450 eV) from the best of those, at Γ. Spin–orbit coupling and zero-point motion are left out. Charged cells have Kumagai and Oba's correction, and vertical levels that of Gake et al., both in our own code, with the film's dielectric constants from perturbation theory in r²SCAN, at Γ in one to three of its cells.", "known_error": "In our tests, mostly on vacancies, H and main-group guests in oxides and nitrides, a site's thermodynamic level in HSE06 moved by 0.05 eV in VASP at the same structures (root mean square), by 0.2 in a cell four times as large, and by 0.2 with 60% more starts, which moved a mean of six sites by 0.1. Most hardly moved, and a few by 1 eV or more. Those starts moved HSE06's vertical levels by 0.4 eV, and formation energies in both HSE06 and r²SCAN by 0.2, apart from two sites in Si₃N₄. Where we compared them, HSE06's gaps of such cells lay from about 1.5 eV under measured ones (SiO₂ and AlN) to about 1 over (Nb₂O₅), so whether a level near an edge is in a real film's gap isn't settled.", "check_against_measurements": "We found no measured level of an identified defect in an amorphous nitride. In HSE06, eleven vertical levels in amorphous oxides were 0.9 eV from measured absorption, photoemission and detrapping energies (root mean square), which misses our bar of 0.6, though an absorption also has the attraction that these leave out. The error in a change was 1.2 eV, against 2.1 for predicting none. HSE06's thermodynamic levels in two silicate glasses failed against redox potentials in melts: under 80% of pairs were in order, and changes were worse than predicting none. A melt compensates each charge and these cells don't, and the errors follow the defect's charge, by about 1 eV for each unit.", "definitions": "A level is the Fermi level at which two relaxed charges are equal in energy, whatever barrier lies between them. A vertical level keeps the atoms of its first charge, and has no attraction between electron and hole. Each method's edges are its own highest filled and lowest empty levels of the same cell with nothing added. They can be tail states, and they and the film's own traps can lie on the miscoordinated atoms that a fast quench leaves. U is the level at which a charge gains an electron less that at which it loses one. It is given only at sites where every carrier is on or beside the defect, and the spin on the Ru changes in both steps with no bond between anions made or broken, so its mean needn't be the difference of the mean levels. A carrier counts as spread if under about half of it lies in a sphere of 15 atoms' volume. So small a cell can't hold a shallow, hydrogen-like state. A state with no unpaired electron is spin-restricted. Each method has its own state of each charge, which is the lowest that it found, except that one with a spread carrier has to be 0.7 eV lower to count, and one with a carrier trapped elsewhere 0.5 eV. Charges that weren't tried can be lower, as the film itself can trap further carriers. A bond is any contact within 0.45 Å of the covalent radii's sum that no third atom bridges at over 80°. Formation energies have the Fermi level at the method's own valence edge, and exchange atoms with hcp Ru and Si. They leave out what the glass itself gained, where undoing the defect shows a gain. If the Ru held all the change, its formal valence would be the charge plus 4. An atom's spin or share is that in its Voronoi cell.", "charges_tried": ["+2", "+1", "0", "−1", "−2"], "site": "3 of 6", "place_angstrom": [0.0, 9.91, 2.71], "bonds_of_the_Si_that_was_there_in_r2scan": "N at 1.70, N at 1.72, N at 1.79, N at 1.82 Å", "the_host_cells_atoms_by_number_of_bonds_in_r2scan": {"N": {"2": 2, "3": 58, "4": 4}, "Si": {"4": 46, "5": 2}}, "structure_before_relaxing_made_from_the_r2scan_host": {"lattice_angstrom": [[10.363, -0.041, -0.136], [-0.044, 10.863, -0.003], [-0.137, -0.004, 10.615]], "positions_angstrom": {"N1": [3.04, 2.51, 8.43], "N2": [-0.09, 9.05, 1.24], "N3": [1.96, 9.87, 6.26], "N4": [-0.07, 11.38, 4.75], "N5": [0.28, 3.41, 8.57], "N6": [6.81, 1.57, 6.49], "N7": [0.49, 6.35, 8.91], "N8": [5.92, 7.85, 3.99], "N9": [4.31, 0.57, 6.84], "N10": [3.05, 3.86, 4.14], "N11": [4.93, 1.54, 4.39], "N12": [10.06, 4.34, 0.41], "N13": [9.51, 6.53, 1.94], "N14": [2.11, 1.58, 4.83], "N15": [7.26, 5.48, 0.38], "N16": [8.99, 7.84, 4.51], "N17": [4.69, 0.67, 9.92], "N18": [4.78, 9.0, 10.05], "N19": [0.64, 0.8, 7.42], "N20": [9.69, 5.72, 6.24], "N21": [2.15, 7.24, 5.91], "N22": [6.83, 2.34, 9.8], "N23": [4.6, 6.34, 0.4], "N24": [0.63, 3.12, 2.92], "N25": [9.13, 1.8, 0.97], "N26": [2.05, 4.66, 6.71], "N27": [8.69, 7.51, 9.84], "N28": [7.23, 5.23, 6.66], "N29": [8.1, 3.93, 2.38], "N30": [4.66, 8.51, 6.81], "N31": [4.69, 3.41, 6.43], "N32": [3.4, 6.92, 8.5], "N33": [0.88, 5.75, 4.14], "N34": [4.54, 5.79, 5.53], "N35": [4.69, 3.61, 0.44], "N36": [1.81, 2.39, 0.62], "N37": [10.05, 8.76, 7.19], "N38": [7.55, 8.2, 1.79], "N39": [2.55, 10.18, 0.77], "N40": [6.65, 3.65, 4.76], "N41": [8.69, -0.62, 2.88], "N42": [6.31, 1.79, 1.8], "N43": [3.6, 1.41, 2.37], "N44": [8.1, 1.71, 3.92], "N45": [7.56, 7.81, 6.54], "N46": [8.73, 0.95, 8.56], "N47": [0.87, 8.62, 3.64], "N48": [9.04, 2.95, 6.47], "N49": [3.75, 7.38, 2.89], "N50": [0.96, 0.48, 2.42], "N51": [7.62, 5.99, 4.08], "N52": [3.59, 9.48, 4.52], "N53": [2.67, 10.45, 8.66], "N54": [5.63, 10.14, 2.57], "N55": [8.56, 5.0, 8.76], "N56": [6.17, 7.05, 8.76], "N57": [2.23, 7.42, 0.35], "N58": [7.39, 10.55, 0.2], "N59": [5.56, 5.2, 2.7], "N60": [2.22, 4.71, 9.71], "N61": [8.18, 10.38, 5.86], "N62": [0.71, 9.08, 9.41], "N63": [2.53, 4.99, 1.76], "N64": [6.62, 9.94, 8.14], "Si65": [9.86, 1.98, 7.73], "Si66": [3.51, 10.14, 10.1], "Si67": [7.54, 6.21, 9.46], "Si68": [3.42, 2.16, 3.93], "Si69": [7.61, 0.29, 7.33], "Si70": [-0.07, 7.1, 3.56], "Si71": [3.61, 1.02, 8.36], "Si72": [1.25, 0.56, 5.87], "Si73": [4.93, 6.43, 3.76], "Si74": [6.28, 8.32, 7.52], "Si75": [5.98, 10.22, 9.72], "Si76": [1.0, 5.84, 5.91], "Si77": [5.22, 0.94, 2.8], "Si78": [3.81, 9.92, 6.21], "Si79": [7.52, 7.58, 3.44], "Si80": [2.05, 8.69, 4.9], "Si81": [8.7, 0.21, 4.36], "Si82": [7.75, 2.52, 5.39], "Si83": [1.98, 3.71, 8.28], "Si84": [2.07, 6.41, 9.5], "Si85": [8.74, 4.54, 7.14], "Si86": [10.15, 4.77, 9.37], "Si87": [2.92, 3.82, 0.46], "Si88": [9.01, 7.86, 0.9], "Si89": [2.27, 0.89, 1.43], "Si90": [6.99, 4.6, 3.44], "Si91": [5.61, 5.08, 0.93], "Si92": [0.8, 1.6, 3.7], "Si93": [5.21, 1.77, 6.05], "Si94": [1.71, 4.5, 3.22], "Si95": [7.26, 9.9, 1.81], "Si96": [1.07, 9.98, 7.97], "Si97": [3.63, 7.11, 6.8], "Si98": [0.2, 2.86, 1.2], "Si99": [5.88, 4.57, 6.0], "Si100": [3.42, 4.32, 5.73], "Si101": [7.94, 2.22, 2.23], "Si102": [5.66, 2.2, 0.15], "Si103": [3.22, 6.58, 1.46], "Si104": [8.75, 5.05, 1.27], "Si105": [8.83, 8.81, 6.04], "Si106": [4.71, 7.31, 9.63], "Si107": [1.38, 8.93, 0.37], "Si108": [10.0, 7.84, 8.69], "Si109": [8.15, 6.4, 5.68], "Si110": [8.03, 1.26, 10.16], "Si111": [4.7, 8.87, 3.36], "Ru112": [0.0, 9.91, 2.71]}}, "gap_in_hse06_ev": 4.19, "gap_in_r2scan_ev": 3.3, "levels": [{"charges": "+2/+1", "above_valence_edge_in_hse06_ev": 0.22, "below_conduction_edge_in_hse06_ev": 3.96, "above_valence_edge_in_r2scan_ev": -0.35, "notes_on_hse06": ["Here a carrier lies mainly on the film's atoms beyond the defect's first neighbours at charge +2, in a trap that the film has anyway or that the defect made."]}, {"charges": "+1/0", "above_valence_edge_in_hse06_ev": 0.52, "below_conduction_edge_in_hse06_ev": 3.67, "above_valence_edge_in_r2scan_ev": 0.2}, {"charges": "0/−1", "above_valence_edge_in_hse06_ev": 1.67, "below_conduction_edge_in_hse06_ev": 2.52, "above_valence_edge_in_r2scan_ev": 1.24}, {"charges": "−1/−2", "above_valence_edge_in_hse06_ev": 2.85, "below_conduction_edge_in_hse06_ev": 1.34, "above_valence_edge_in_r2scan_ev": 2.32}], "vertical_levels": [{"from_charge": "+1", "to_charge": "0", "above_valence_edge_in_hse06_ev": 1.1, "below_conduction_edge_in_hse06_ev": 3.08}, {"from_charge": "0", "to_charge": "+1", "above_valence_edge_in_hse06_ev": -0.04, "below_conduction_edge_in_hse06_ev": 4.23, "notes_on_hse06": ["Here it lies within the valence band."]}, {"from_charge": "0", "to_charge": "−1", "above_valence_edge_in_hse06_ev": 2.48, "below_conduction_edge_in_hse06_ev": 1.71}, {"from_charge": "−1", "to_charge": "0", "above_valence_edge_in_hse06_ev": 0.9, "below_conduction_edge_in_hse06_ev": 3.29}, {"from_charge": "−1", "to_charge": "−2", "above_valence_edge_in_hse06_ev": 3.76, "below_conduction_edge_in_hse06_ev": 0.43}, {"from_charge": "−2", "to_charge": "−1", "above_valence_edge_in_hse06_ev": 2.0, "below_conduction_edge_in_hse06_ev": 2.19}], "u_by_charge_in_hse06_ev": {"0": 1.15, "−1": 1.18}, "states_in_hse06": [{"charge": "+2", "unpaired_electrons": 2, "carriers": "some trapped elsewhere in the film", "lowest_of_the_charges_tried_at_fermi_levels": "below 0.22 eV", "formation_energy_in_r2scan_ev": 4.66, "correction_included_in_hse06_ev": 1.02, "bonds_of_the_added_Ru": "N at 1.89, N at 1.92, N at 1.96, N at 1.96, N at 2.17, N at 2.41 Å", "atoms_with_most_spin": [{"atom": "N22", "spin": 0.8, "from_the_added_atom_angstrom": 5.9, "bonds": "Si at 1.71, Si at 1.73 Å"}, {"atom": "Ru112", "spin": 0.57}, {"atom": "N2", "spin": 0.31, "from_the_added_atom_angstrom": 1.9, "bonds": "Si at 1.73, Si at 1.73, Ru at 1.92 Å"}], "other_minima": [{"uncorrected_energy_over_this_in_hse06_ev": 1.05, "unpaired_electrons": 0, "carriers": "on or beside the defect"}], "unpaired_electrons_tried_in_either_method": [0, 2], "starts": {"HSE06": 3, "r²SCAN": 17}, "largest_force_ev_per_angstrom": 0.029, "relaxed_positions_of_atoms_that_moved_over_0.15_angstrom": {"N4": [-0.09, 11.26, 4.66], "N16": [9.1, 8.2, 4.22], "N22": [6.91, 2.42, 9.96], "N41": [8.45, -0.46, 2.84], "N47": [1.08, 8.4, 3.61], "N51": [7.76, 6.09, 4.13], "Si109": [8.08, 6.29, 5.81], "Ru112": [-0.08, 9.85, 3.01]}}, {"charge": "+1", "unpaired_electrons": 1, "carriers": "on or beside the defect", "lowest_of_the_charges_tried_at_fermi_levels": "above 0.22 eV and below 0.52 eV", "formation_energy_in_r2scan_ev": 4.32, "correction_included_in_hse06_ev": 0.32, "bonds_of_the_added_Ru": "N at 1.89, N at 1.92, N at 1.96, N at 1.97, N at 2.16, N at 2.41 Å", "atoms_with_most_spin": [{"atom": "Ru112", "spin": 0.57}, {"atom": "N2", "spin": 0.31, "from_the_added_atom_angstrom": 1.9, "bonds": "Si at 1.73, Si at 1.73, Ru at 1.92 Å"}], "other_minima": [{"uncorrected_energy_over_this_in_hse06_ev": 0.07, "unpaired_electrons": 3, "carriers": "some trapped elsewhere in the film"}], "unpaired_electrons_tried_in_either_method": [1, 3], "starts": {"HSE06": 2, "r²SCAN": 17}, "largest_force_ev_per_angstrom": 0.049, "relaxed_positions_of_atoms_that_moved_over_0.15_angstrom": {"N4": [-0.09, 11.26, 4.66], "N16": [9.11, 8.2, 4.23], "N41": [8.45, -0.46, 2.84], "N47": [1.09, 8.39, 3.61], "N51": [7.76, 6.1, 4.14], "Si109": [8.08, 6.3, 5.81], "Ru112": [-0.08, 9.86, 3.01]}}, {"charge": "0", "unpaired_electrons": 0, "carriers": "on or beside the defect", "lowest_of_the_charges_tried_at_fermi_levels": "above 0.52 eV and below 1.67 eV", "formation_energy_in_r2scan_ev": 4.52, "bonds_of_the_added_Ru": "N at 1.89, N at 1.97, N at 2.00, N at 2.01, N at 2.17, N at 2.42 Å", "other_minima": [{"uncorrected_energy_over_this_in_hse06_ev": 0.14, "unpaired_electrons": 2}], "unpaired_electrons_tried_in_either_method": [0, 2, 4], "starts": {"HSE06": 2, "r²SCAN": 9}, "largest_force_ev_per_angstrom": 0.006, "relaxed_positions_of_atoms_that_moved_over_0.15_angstrom": {"N16": [9.11, 8.17, 4.25], "N41": [8.42, -0.48, 2.87], "N47": [1.11, 8.4, 3.6], "N51": [7.72, 6.09, 4.15], "Si109": [8.08, 6.3, 5.81], "Ru112": [-0.1, 9.89, 3.08]}}, {"charge": "−1", "unpaired_electrons": 1, "carriers": "on or beside the defect", "lowest_of_the_charges_tried_at_fermi_levels": "above 1.67 eV and below 2.85 eV", "formation_energy_in_r2scan_ev": 5.76, "correction_included_in_hse06_ev": 0.09, "bonds_of_the_added_Ru": "N at 2.00, N at 2.03, N at 2.05, N at 2.08, N at 2.18, N at 2.31 Å", "atoms_with_most_spin": [{"atom": "Ru112", "spin": 0.72}], "other_minima": [{"uncorrected_energy_over_this_in_hse06_ev": 0.94, "unpaired_electrons": 3}], "unpaired_electrons_tried_in_either_method": [1, 3, 5], "starts": {"HSE06": 2, "r²SCAN": 16}, "largest_force_ev_per_angstrom": 0.021, "relaxed_positions_of_atoms_that_moved_over_0.15_angstrom": {"N16": [9.12, 8.18, 4.24], "N41": [8.31, -0.38, 2.84], "N44": [8.19, 1.85, 3.96], "N47": [1.19, 8.34, 3.57], "N51": [7.71, 6.1, 4.15], "N54": [5.48, 10.12, 2.45], "Si95": [7.13, 9.92, 1.74], "Si109": [8.08, 6.31, 5.81], "Ru112": [-0.14, 9.82, 3.12]}}, {"charge": "−2", "unpaired_electrons": 0, "carriers": "on or beside the defect", "lowest_of_the_charges_tried_at_fermi_levels": "above 2.85 eV", "formation_energy_in_r2scan_ev": 8.09, "correction_included_in_hse06_ev": 0.56, "bonds_of_the_added_Ru": "N at 2.05, N at 2.08, N at 2.09, N at 2.17, N at 2.27, N at 2.28 Å", "other_minima": [{"uncorrected_energy_over_this_in_hse06_ev": 0.54, "unpaired_electrons": 2, "carriers": "some trapped elsewhere in the film"}], "unpaired_electrons_tried_in_either_method": [0, 2, 4], "starts": {"HSE06": 2, "r²SCAN": 16}, "largest_force_ev_per_angstrom": 0.022, "relaxed_positions_of_atoms_that_moved_over_0.15_angstrom": {"N16": [9.09, 8.18, 4.25], "N41": [8.22, -0.02, 2.66], "N44": [8.29, 1.88, 4.03], "N47": [1.19, 8.34, 3.58], "N50": [0.84, 0.59, 2.32], "N54": [5.45, 10.11, 2.44], "Si95": [7.1, 9.97, 1.71], "Si101": [7.99, 1.96, 2.28], "Si109": [8.08, 6.3, 5.8], "Ru112": [-0.21, 9.83, 3.17]}}]}